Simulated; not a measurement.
{"material": "amorphous SnO₂", "defect": "F in place of O", "method": "These results are calculated by density functional theory, in the hybrid HSE06 unless a key names another functional. The film is modelled by 6 periodic cells, with no surface, which were chosen from 8 for a low energy and a wide gap. First the learned potential PET-MAD-S 1.6 quenched them from the melt at about 60 K/ps, with springs to keep hot anions from pairing. r²SCAN then aged each by keeping whichever of over 100 local disturbances lowered it, and r²SCAN+rVV10 relaxed it to zero stress. Plain r²SCAN then relaxed its atoms once more. Each site is a random O atom of a cell. The film only relaxes about the defect, and isn't melted or annealed with it, so an impurity that was there during growth may be bonded otherwise. Our plane-wave PAW DFT code relaxed each charge at fixed volume and spin, first in r²SCAN (500 eV) from distorted starts and from the neighbouring charges' structures, and then in HSE06 (450 eV) from the best of those, at the k-point (¼, ¼, ¼), with Γ too for the band edges. Spin–orbit coupling and zero-point motion are left out. Charged cells have Kumagai and Oba's correction, and vertical levels that of Gake et al., both in our own code, with the film's dielectric constants from perturbation theory in r²SCAN, at Γ in one to three of its cells.", "known_error": "In our tests, mostly on vacancies, H and main-group guests in oxides and nitrides, a site's thermodynamic level in HSE06 moved by 0.05 eV in VASP at the same structures (root mean square), by 0.2 in a cell four times as large, and by 0.2 with 60% more starts, which moved a mean of six sites by 0.1. Most hardly moved, and a few by 1 eV or more. Those starts moved HSE06's vertical levels by 0.4 eV, and formation energies in both HSE06 and r²SCAN by 0.2, apart from two sites in Si₃N₄. Where we compared them, HSE06's gaps of such cells lay from about 1.5 eV under measured ones (SiO₂ and AlN) to about 1 over (Nb₂O₅), so whether a level near an edge is in a real film's gap isn't settled.", "check_against_measurements": "In HSE06, eleven vertical levels in amorphous oxides were 0.9 eV from measured absorption, photoemission and detrapping energies (root mean square), which misses our bar of 0.6, though an absorption also has the attraction that these leave out. The error in a change was 1.2 eV, against 2.1 for predicting none. HSE06's thermodynamic levels in two silicate glasses failed against redox potentials in melts: under 80% of pairs were in order, and changes were worse than predicting none. A melt compensates each charge and these cells don't, and the errors follow the defect's charge, by about 1 eV for each unit.", "definitions": "A level is the Fermi level at which two relaxed charges are equal in energy, whatever barrier lies between them. A vertical level keeps the atoms of its first charge, and has no attraction between electron and hole. Each method's edges are its own highest filled and lowest empty levels of the same cell with nothing added. They can be tail states, and they and the film's own traps can lie on the miscoordinated atoms that a fast quench leaves. U is the level at which a charge gains an electron less that at which it loses one. It is given only at sites where every carrier is on or beside the defect, so its mean needn't be the difference of the mean levels. A carrier counts as spread if under about half of it lies in a sphere of 15 atoms' volume. So small a cell can't hold a shallow, hydrogen-like state. A state with no unpaired electron is spin-restricted. Each method has its own state of each charge, which is the lowest that it found, except that one with a spread carrier has to be 0.7 eV lower to count, and one with a carrier trapped elsewhere 0.5 eV. Charges that weren't tried can be lower, as the film itself can trap further carriers. A bond is any contact within 0.45 Å of the covalent radii's sum that no third atom bridges at over 80°. Formation energies have the Fermi level at the method's own valence edge, and exchange atoms with F₂ molecules and O₂ molecules. They leave out what the glass itself gained, where undoing the defect shows a gain. An atom's spin or share is that in its Voronoi cell.", "charges_tried": ["+1", "0", "−1"], "site": "5 of 6", "place_angstrom": [3.5, 5.84, 5.89], "bonds_of_the_O_that_was_there_in_r2scan": "Sn at 2.07, Sn at 2.09, Sn at 2.12 Å", "the_host_cells_atoms_by_number_of_bonds_in_r2scan": {"O": {"2": 4, "3": 64, "4": 2}, "Sn": {"5": 5, "6": 27, "7": 3}}, "structure_before_relaxing_made_from_the_r2scan_host": {"lattice_angstrom": [[10.999, 0.039, -0.393], [0.041, 11.011, -0.173], [-0.396, -0.174, 11.246]], "positions_angstrom": {"O1": [5.16, 1.58, 5.37], "O2": [10.56, 9.31, 7.0], "O3": [10.29, 1.19, 9.83], "O4": [6.79, 6.01, 6.12], "O5": [5.64, 6.59, 3.9], "O6": [10.06, 11.08, 2.39], "O7": [3.19, 2.37, 7.11], "O8": [4.18, -0.29, 0.01], "O9": [5.4, 4.5, 10.66], "O10": [1.7, 9.64, 9.45], "O11": [12.05, 3.11, 1.48], "O12": [3.47, 4.23, 0.75], "O13": [0.71, -0.47, 5.61], "O14": [5.01, 7.01, 1.04], "O15": [10.18, 3.04, 3.73], "O16": [3.31, -0.36, 6.26], "O17": [2.47, 1.65, 10.65], "O18": [0.28, 3.88, 10.77], "O19": [10.92, 8.22, 2.92], "O20": [6.05, 0.03, 3.62], "O21": [4.63, 1.61, 9.23], "O22": [2.58, 7.55, 3.49], "O23": [7.61, 5.75, 9.21], "O24": [5.0, 4.12, 6.96], "O25": [7.13, 2.93, 7.79], "O26": [7.72, 1.89, 2.9], "O27": [1.8, 4.01, 5.3], "O28": [8.83, 4.14, 5.63], "O29": [1.65, 6.18, 11.36], "O30": [4.66, 9.42, 1.79], "O31": [8.1, 6.83, 0.45], "O32": [9.49, 3.71, 8.27], "O33": [7.95, 8.96, 8.23], "O34": [3.22, 4.44, 9.3], "O35": [4.24, 3.69, 3.84], "O36": [2.08, 5.08, 2.97], "O37": [7.77, 4.01, 1.56], "O38": [9.13, 8.02, 5.48], "O39": [1.6, 7.79, 5.93], "O40": [6.19, 11.22, 7.11], "O41": [0.93, 4.31, 7.7], "O42": [1.56, 1.57, 4.4], "O43": [6.83, 9.16, 5.61], "O44": [9.15, 0.39, 7.73], "O45": [7.7, 10.98, 0.9], "O46": [7.83, 8.57, 2.98], "O47": [0.97, 6.83, 8.59], "O48": [8.4, 6.04, 3.49], "O49": [4.33, 9.01, 4.5], "O50": [-0.01, 5.86, 5.43], "O51": [10.19, 6.53, 10.22], "O52": [1.21, 0.37, 1.1], "O53": [1.89, 8.91, 0.87], "O54": [4.59, 9.71, 8.84], "O55": [9.59, 6.15, 7.47], "O56": [-0.06, 1.91, 6.45], "O57": [7.27, 0.79, 9.9], "O58": [8.19, 2.99, 10.65], "O59": [1.47, 0.69, 8.34], "O60": [5.68, 2.21, 1.03], "O61": [6.97, 8.93, -0.85], "O62": [1.99, 10.18, 3.09], "O63": [9.65, 8.79, 0.7], "O64": [3.67, 1.5, 2.64], "O65": [10.3, 5.55, 1.67], "O66": [3.43, 7.5, 10.03], "O67": [6.59, 3.73, 4.27], "O68": [8.82, 11.02, 4.71], "O69": [10.29, 9.07, 9.7], "Sn70": [8.4, 3.98, 3.48], "Sn71": [6.51, 10.19, 8.89], "Sn72": [2.29, 9.3, 4.84], "Sn73": [1.85, 6.11, 4.68], "Sn74": [5.34, 10.54, 5.31], "Sn75": [7.97, 4.87, 7.37], "Sn76": [5.09, 8.84, -0.18], "Sn77": [0.31, 9.62, 1.94], "Sn78": [-0.17, 5.15, 9.22], "Sn79": [7.42, 7.38, 4.67], "Sn80": [8.59, 1.99, 8.88], "Sn81": [2.4, 3.07, 3.42], "Sn82": [10.82, 3.91, 5.6], "Sn83": [-0.12, -0.47, 9.06], "Sn84": [3.07, -0.22, 1.71], "Sn85": [10.83, 7.4, 6.47], "Sn86": [3.59, 5.68, 10.91], "Sn87": [5.25, 4.98, 5.13], "Sn88": [5.58, 2.09, 3.35], "Sn89": [7.99, 10.62, 2.82], "Sn90": [7.33, 4.84, 11.03], "Sn91": [1.1, 7.9, 10.33], "Sn92": [2.93, 4.38, 7.31], "Sn93": [3.11, 0.05, 9.41], "Sn94": [8.58, 7.84, 10.12], "Sn95": [8.66, 9.8, 6.38], "Sn96": [4.52, 3.03, -0.44], "Sn97": [9.34, 7.26, 2.1], "Sn98": [-0.47, 0.97, 4.65], "Sn99": [4.43, 7.76, 2.85], "Sn100": [1.85, 1.08, 6.4], "Sn101": [1.06, 2.13, 0.14], "Sn102": [5.31, 2.14, 7.32], "Sn103": [7.63, 1.91, 0.76], "Sn104": [12.01, 5.13, 0.87], "F105": [3.5, 5.84, 5.89]}}, "gap_in_hse06_ev": 2.3, "gap_in_r2scan_ev": 1.23, "levels": [{"charges": "+1/0", "above_valence_edge_in_hse06_ev": null, "below_conduction_edge_in_hse06_ev": null, "above_valence_edge_in_r2scan_ev": 2.62, "notes_on_hse06": ["Here there is no value, as a carrier is spread over the cell at charge 0."]}, {"charges": "0/−1", "above_valence_edge_in_hse06_ev": null, "below_conduction_edge_in_hse06_ev": null, "notes_on_hse06": ["Here there is no value, as a carrier is spread over the cell at charge 0 and −1."]}], "states_in_hse06": [{"charge": "+1", "unpaired_electrons": 0, "lowest_of_the_charges_tried_at_fermi_levels": "throughout the gap", "formation_energy_in_hse06_ev": -3.99, "formation_energy_in_r2scan_ev": -3.09, "correction_included_in_hse06_ev": 0.07, "bonds_of_the_added_F": "Sn at 2.11, Sn at 2.21 Å", "unpaired_electrons_tried_in_either_method": [0], "starts": {"HSE06": 1, "r²SCAN": 7}, "largest_force_ev_per_angstrom": 0.006, "relaxed_positions_of_atoms_that_moved_over_0.15_angstrom": {"O12": [3.42, 4.36, 0.69], "O22": [2.57, 7.65, 3.36], "O27": [1.88, 3.89, 5.48], "O29": [1.65, 6.18, 11.14], "O37": [8.0, 4.02, 1.52], "O39": [1.45, 7.74, 5.66], "O53": [1.75, 8.82, 0.87], "O65": [10.85, 5.95, 1.83], "O66": [3.58, 7.54, 9.93], "Sn73": [0.99, 6.58, 3.9], "Sn81": [2.4, 3.13, 3.58], "Sn86": [3.64, 5.77, 10.77], "Sn91": [0.94, 7.93, 10.31], "Sn104": [12.38, 5.06, 0.81]}}, {"charge": "0", "unpaired_electrons": 1, "carriers": "some spread over the cell", "formation_energy_in_r2scan_ev": -0.47, "bonds_of_the_added_F": "Sn at 2.12, Sn at 2.21 Å", "atoms_with_most_spin": [{"atom": "Sn94", "spin": 0.05, "from_the_added_atom_angstrom": 6.8, "bonds": "O at 2.06, O at 2.12, O at 2.14, O at 2.19, O at 2.19, O at 2.25 Å"}], "other_minima": [{"uncorrected_energy_over_this_in_hse06_ev": 0.78, "unpaired_electrons": 1, "carriers": "on or beside the defect"}], "unpaired_electrons_tried_in_either_method": [1], "starts": {"HSE06": 2, "r²SCAN": 12}, "largest_force_ev_per_angstrom": 0.015, "relaxed_positions_of_atoms_that_moved_over_0.15_angstrom": {"O22": [2.56, 7.65, 3.36], "O27": [1.88, 3.89, 5.48], "O29": [1.66, 6.19, 11.17], "O37": [8.0, 4.01, 1.53], "O39": [1.45, 7.74, 5.67], "O65": [10.84, 5.94, 1.85], "Sn73": [0.99, 6.57, 3.91], "Sn81": [2.4, 3.12, 3.59], "Sn86": [3.64, 5.77, 10.78], "Sn104": [12.37, 5.05, 0.82]}}, {"charge": "−1", "unpaired_electrons": 0, "carriers": "some spread over the cell", "bonds_of_the_added_F": "Sn at 2.12, Sn at 2.21 Å", "other_minima": [{"uncorrected_energy_over_this_in_hse06_ev": 0.67, "unpaired_electrons": 2, "carriers": "some trapped elsewhere in the film"}], "unpaired_electrons_tried_in_either_method": [0, 2], "starts": {"HSE06": 3, "r²SCAN": 23}, "largest_force_ev_per_angstrom": 0.008, "relaxed_positions_of_atoms_that_moved_over_0.15_angstrom": {"O22": [2.56, 7.65, 3.35], "O27": [1.88, 3.9, 5.48], "O29": [1.67, 6.19, 11.2], "O37": [8.0, 4.01, 1.53], "O39": [1.46, 7.74, 5.68], "O65": [10.83, 5.94, 1.86], "Sn73": [0.99, 6.57, 3.91], "Sn81": [2.4, 3.12, 3.59], "Sn86": [3.64, 5.77, 10.79], "Sn104": [12.36, 5.05, 0.82], "F105": [3.58, 5.94, 5.97]}}]}